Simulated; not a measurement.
{"series": "A free film of monoclinic (P2₁/c) HfO2 with (-111) faces, 5 layers of cations thick, at its crystal's own lattice, with n × (NH3 taken up) on each face of the cell", "what_changes": "the number n", "about": "These values are gathered from the members' own records, and the series may have further members that aren't given here. A pair of members is compared in the methods that have both. The methods disagree on it if two put it in opposite orders, each by more than any stated margin, and it's otherwise too close to tell if one is within that margin. Signs are counted likewise. A percentage is null where the mean size is within the margin. Agreement between methods doesn't show that they're right.", "quantities": [{"quantity": "the mean surface energy of its two faces, against free NH3 at 0 K, in J/m²", "methods_and_checks": ["Single points, in VASP unless another code is named, on r²SCAN+rVV10 structures that the learned potential PET-MAD searched, at 0 K with static nuclei. One-shot HSE06 is HSE06's energy and levels on r²SCAN+rVV10's orbitals, without self-consistency. r²SCAN+rVV10's adsorption energies of water, with no vibrations, against 10 heats measured on oxides' powders: 39% off on average (our mark is 25%), and 10 are too large in size; the changes between them are 59% off (mark 50%), and 26 of 33 go the right way. This missed our marks. r²SCAN+rVV10's adsorption energies of water and ammonia, with no vibrations, against 6 from thermal desorption off single faces of TiO2 and MgO: 24% off on average (our mark is 25%), and 5 are too large in size; the changes between them are 40% off (mark 50%), and 6 of 6 go the right way. This met our marks. r²SCAN+rVV10's surface energies with water, against 7 measured on powders: 62% off on average (our mark is 25%), and 0 are too large in size; the changes between them are 92% off (mark 50%), and 13 of 17 go the right way. This missed our marks. A search with twice the effort, from another seed, found a lower form, by over 0.02 J/m², in 3 of 34 films with an ending or moved ions that keep their phase. The largest gain was 0.09 J/m², or 8% of their mean surface energy. The records give the forms so found, but a film with no such start may have missed as much."], "members": [{"member": "n = 1", "r²SCAN+rVV10": 0.989, "r²SCAN": 0.808, "PBEsol": 0.728, "LDA": 0.83, "one-shot HSE06": 0.741}, {"member": "n = 3", "r²SCAN+rVV10": 0.29, "r²SCAN": 0.246, "PBEsol": 0.167, "LDA": -0.019, "one-shot HSE06": 0.291}], "agreement": {"margin": 0.02, "all methods": {"on_each_member's_sign": {"agree": 1, "disagree": 0, "too_close_to_tell": 1}, "on_each_pair's_order": {"agree": 1, "disagree": 0}}, "r²SCAN against r²SCAN+rVV10": {"on_each_member's_sign": {"agree": 2, "disagree": 0}, "on_each_pair's_order": {"agree": 1, "disagree": 0}, "mean_difference": -0.112, "mean_absolute_difference_as_percent_of_the_mean_size": 17.6, "mean_absolute_difference_in_changes_between_members_as_percent_of_their_mean_size": 19.6}, "PBEsol against r²SCAN+rVV10": {"on_each_member's_sign": {"agree": 2, "disagree": 0}, "on_each_pair's_order": {"agree": 1, "disagree": 0}, "mean_difference": -0.192, "mean_absolute_difference_as_percent_of_the_mean_size": 30.0, "mean_absolute_difference_in_changes_between_members_as_percent_of_their_mean_size": 19.7}, "LDA against r²SCAN+rVV10": {"on_each_member's_sign": {"agree": 1, "disagree": 0, "too_close_to_tell": 1}, "on_each_pair's_order": {"agree": 1, "disagree": 0}, "mean_difference": -0.234, "mean_absolute_difference_as_percent_of_the_mean_size": 36.6, "mean_absolute_difference_in_changes_between_members_as_percent_of_their_mean_size": 21.5}, "one-shot HSE06 against r²SCAN+rVV10": {"on_each_member's_sign": {"agree": 2, "disagree": 0}, "on_each_pair's_order": {"agree": 1, "disagree": 0}, "mean_difference": -0.123, "mean_absolute_difference_as_percent_of_the_mean_size": 19.5, "mean_absolute_difference_in_changes_between_members_as_percent_of_their_mean_size": 35.6}}}, {"quantity": "the film's energy over the compound's usual crystal, against free NH3 at 0 K, in meV per cation", "methods_and_checks": ["Single points, in VASP unless another code is named, on r²SCAN+rVV10 structures that the learned potential PET-MAD searched, at 0 K with static nuclei. One-shot HSE06 is HSE06's energy and levels on r²SCAN+rVV10's orbitals, without self-consistency. r²SCAN+rVV10's adsorption energies of water, with no vibrations, against 10 heats measured on oxides' powders: 39% off on average (our mark is 25%), and 10 are too large in size; the changes between them are 59% off (mark 50%), and 26 of 33 go the right way. This missed our marks. r²SCAN+rVV10's adsorption energies of water and ammonia, with no vibrations, against 6 from thermal desorption off single faces of TiO2 and MgO: 24% off on average (our mark is 25%), and 5 are too large in size; the changes between them are 40% off (mark 50%), and 6 of 6 go the right way. This met our marks. r²SCAN+rVV10's surface energies with water, against 7 measured on powders: 62% off on average (our mark is 25%), and 0 are too large in size; the changes between them are 92% off (mark 50%), and 13 of 17 go the right way. This missed our marks. A search with twice the effort, from another seed, found a lower form, by over 0.02 J/m², in 3 of 34 films with an ending or moved ions that keep their phase. The largest gain was 0.09 J/m², or 8% of their mean surface energy. The records give the forms so found, but a film with no such start may have missed as much."], "members": [{"member": "n = 1", "r²SCAN+rVV10": 269.0, "r²SCAN": 219.8, "PBEsol": 198.0, "LDA": 225.8, "one-shot HSE06": 201.4}, {"member": "n = 3", "r²SCAN+rVV10": 78.9, "r²SCAN": 67.0, "PBEsol": 45.4, "LDA": -5.2, "one-shot HSE06": 79.1}], "agreement": {"margin": 3.0, "all methods": {"on_each_member's_sign": {"agree": 1, "disagree": 1}, "on_each_pair's_order": {"agree": 1, "disagree": 0}}, "r²SCAN against r²SCAN+rVV10": {"on_each_member's_sign": {"agree": 2, "disagree": 0}, "on_each_pair's_order": {"agree": 1, "disagree": 0}, "mean_difference": -30.5, "mean_absolute_difference_as_percent_of_the_mean_size": 17.6, "mean_absolute_difference_in_changes_between_members_as_percent_of_their_mean_size": 19.6}, "PBEsol against r²SCAN+rVV10": {"on_each_member's_sign": {"agree": 2, "disagree": 0}, "on_each_pair's_order": {"agree": 1, "disagree": 0}, "mean_difference": -52.2, "mean_absolute_difference_as_percent_of_the_mean_size": 30.0, "mean_absolute_difference_in_changes_between_members_as_percent_of_their_mean_size": 19.7}, "LDA against r²SCAN+rVV10": {"on_each_member's_sign": {"agree": 1, "disagree": 1}, "on_each_pair's_order": {"agree": 1, "disagree": 0}, "mean_difference": -63.6, "mean_absolute_difference_as_percent_of_the_mean_size": 36.6, "mean_absolute_difference_in_changes_between_members_as_percent_of_their_mean_size": 21.5}, "one-shot HSE06 against r²SCAN+rVV10": {"on_each_member's_sign": {"agree": 2, "disagree": 0}, "on_each_pair's_order": {"agree": 1, "disagree": 0}, "mean_difference": -33.7, "mean_absolute_difference_as_percent_of_the_mean_size": 19.5, "mean_absolute_difference_in_changes_between_members_as_percent_of_their_mean_size": 35.7}}}, {"quantity": "the film's gap, in eV", "methods_and_checks": ["Single points, in VASP unless another code is named, on r²SCAN+rVV10 structures that the learned potential PET-MAD searched, at 0 K with static nuclei. One-shot HSE06 is HSE06's energy and levels on r²SCAN+rVV10's orbitals, without self-consistency. The crystals' ionisation energies in HSE06, one-shot or self-consistent, against 9 from photoemission on oxides and GaN: 7% off on average (our mark is 10%), and 3 are too large in size; the changes between them are 71% off (mark 50%), and 24 of 27 go the right way. This missed our marks. A search with twice the effort, from another seed, found a lower form, by over 0.02 J/m², in 3 of 34 films with an ending or moved ions that keep their phase. The largest gain was 0.09 J/m², or 8% of their mean surface energy. The records give the forms so found, but a film with no such start may have missed as much. With hydrogen on the faces, the levels depend on which of several nearly tied arrangements is lowest. In 33 of our first 94 watered films with several forms, those within 0.1 eV of each other differed by over 0.5 eV in the vacuum's step, and by up to 1.9 eV, or 30% of an ionisation energy. One-shot gaps are wider than self-consistent ones by 10% in TiO2, 32% in CeO2, and within 5% of them in our other compounds that had both."], "members": [{"member": "n = 1", "r²SCAN+rVV10": 4.45, "one-shot HSE06": 5.52}, {"member": "n = 3", "r²SCAN+rVV10": 3.71, "one-shot HSE06": 4.39}], "agreement": {"margin": 0.05, "one-shot HSE06 against r²SCAN+rVV10": {"on_each_member's_sign": {"agree": 2, "disagree": 0}, "on_each_pair's_order": {"agree": 1, "disagree": 0}, "mean_difference": 0.875, "mean_absolute_difference_as_percent_of_the_mean_size": 21.4, "mean_absolute_difference_in_changes_between_members_as_percent_of_their_mean_size": 52.7}}}, {"quantity": "the crystal's ionisation energy through the film's faces, as their mean, in eV", "methods_and_checks": ["Single points, in VASP unless another code is named, on r²SCAN+rVV10 structures that the learned potential PET-MAD searched, at 0 K with static nuclei. One-shot HSE06 is HSE06's energy and levels on r²SCAN+rVV10's orbitals, without self-consistency. The crystals' ionisation energies in HSE06, one-shot or self-consistent, against 9 from photoemission on oxides and GaN: 7% off on average (our mark is 10%), and 3 are too large in size; the changes between them are 71% off (mark 50%), and 24 of 27 go the right way. This missed our marks. A search with twice the effort, from another seed, found a lower form, by over 0.02 J/m², in 3 of 34 films with an ending or moved ions that keep their phase. The largest gain was 0.09 J/m², or 8% of their mean surface energy. The records give the forms so found, but a film with no such start may have missed as much. With hydrogen on the faces, the levels depend on which of several nearly tied arrangements is lowest. In 33 of our first 94 watered films with several forms, those within 0.1 eV of each other differed by over 0.5 eV in the vacuum's step, and by up to 1.9 eV, or 30% of an ionisation energy. One-shot gaps are wider than self-consistent ones by 10% in TiO2, 32% in CeO2, and within 5% of them in our other compounds that had both."], "members": [{"member": "n = 1", "r²SCAN+rVV10": 5.69, "one-shot HSE06": 6.42}, {"member": "n = 3", "r²SCAN+rVV10": 4.47, "one-shot HSE06": 5.21}], "agreement": {"margin": 0.05, "one-shot HSE06 against r²SCAN+rVV10": {"on_each_member's_sign": {"agree": 2, "disagree": 0}, "on_each_pair's_order": {"agree": 1, "disagree": 0}, "mean_difference": 0.735, "mean_absolute_difference_as_percent_of_the_mean_size": 14.5, "mean_absolute_difference_in_changes_between_members_as_percent_of_their_mean_size": 0.8}}}, {"quantity": "the energy of the change from the bare film, against free NH3 at 0 K, in eV for each (NH3 taken up)", "methods_and_checks": ["Single points, in VASP unless another code is named, on r²SCAN+rVV10 structures that the learned potential PET-MAD searched, at 0 K with static nuclei. One-shot HSE06 is HSE06's energy and levels on r²SCAN+rVV10's orbitals, without self-consistency. r²SCAN+rVV10's adsorption energies of water, with no vibrations, against 10 heats measured on oxides' powders: 39% off on average (our mark is 25%), and 10 are too large in size; the changes between them are 59% off (mark 50%), and 26 of 33 go the right way. This missed our marks. r²SCAN+rVV10's adsorption energies of water and ammonia, with no vibrations, against 6 from thermal desorption off single faces of TiO2 and MgO: 24% off on average (our mark is 25%), and 5 are too large in size; the changes between them are 40% off (mark 50%), and 6 of 6 go the right way. This met our marks. r²SCAN+rVV10's surface energies with water, against 7 measured on powders: 62% off on average (our mark is 25%), and 0 are too large in size; the changes between them are 92% off (mark 50%), and 13 of 17 go the right way. This missed our marks. A search with twice the effort, from another seed, found a lower form, by over 0.02 J/m², in 3 of 34 films with an ending or moved ions that keep their phase. The largest gain was 0.09 J/m², or 8% of their mean surface energy. The records give the forms so found, but a film with no such start may have missed as much."], "members": [{"member": "n = 1", "r²SCAN+rVV10": -1.401, "r²SCAN": -1.235, "PBEsol": -1.224, "LDA": -1.539, "one-shot HSE06": -1.059}, {"member": "n = 3", "r²SCAN+rVV10": -1.101, "r²SCAN": -0.921, "PBEsol": -0.917, "LDA": -1.283, "one-shot HSE06": -0.76}], "agreement": {"margin": 0.03, "all methods": {"on_each_member's_sign": {"agree": 2, "disagree": 0}, "on_each_pair's_order": {"agree": 1, "disagree": 0}}, "r²SCAN against r²SCAN+rVV10": {"on_each_member's_sign": {"agree": 2, "disagree": 0}, "on_each_pair's_order": {"agree": 1, "disagree": 0}, "mean_difference": 0.173, "mean_absolute_difference_as_percent_of_the_mean_size": 13.8, "mean_absolute_difference_in_changes_between_members_as_percent_of_their_mean_size": 4.7}, "PBEsol against r²SCAN+rVV10": {"on_each_member's_sign": {"agree": 2, "disagree": 0}, "on_each_pair's_order": {"agree": 1, "disagree": 0}, "mean_difference": 0.18, "mean_absolute_difference_as_percent_of_the_mean_size": 14.4, "mean_absolute_difference_in_changes_between_members_as_percent_of_their_mean_size": 2.3}, "LDA against r²SCAN+rVV10": {"on_each_member's_sign": {"agree": 2, "disagree": 0}, "on_each_pair's_order": {"agree": 1, "disagree": 0}, "mean_difference": -0.16, "mean_absolute_difference_as_percent_of_the_mean_size": 12.8, "mean_absolute_difference_in_changes_between_members_as_percent_of_their_mean_size": 14.7}, "one-shot HSE06 against r²SCAN+rVV10": {"on_each_member's_sign": {"agree": 2, "disagree": 0}, "on_each_pair's_order": {"agree": 1, "disagree": 0}, "mean_difference": 0.342, "mean_absolute_difference_as_percent_of_the_mean_size": 27.3, "mean_absolute_difference_in_changes_between_members_as_percent_of_their_mean_size": 0.3}}}, {"quantity": "the mean surface stress, in N/m", "methods_and_checks": ["Single points, in VASP unless another code is named, on r²SCAN+rVV10 structures that the learned potential PET-MAD searched, at 0 K with static nuclei. One-shot HSE06 is HSE06's energy and levels on r²SCAN+rVV10's orbitals, without self-consistency. It hasn't been checked against measurements. A search with twice the effort, from another seed, found a lower form, by over 0.02 J/m², in 3 of 34 films with an ending or moved ions that keep their phase. The largest gain was 0.09 J/m², or 8% of their mean surface energy. The records give the forms so found, but a film with no such start may have missed as much."], "members": [{"member": "n = 1", "r²SCAN+rVV10": 3.34}, {"member": "n = 3", "r²SCAN+rVV10": 0.55}]}]}